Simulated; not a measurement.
{"formula": "Pb2EuSbO6", "space_group": "R-3", "property": "effective masses", "method": {"name": "r²SCAN without spin–orbit coupling or phonons, as the bare bands' conductivity masses, averaged over each edge's carriers at 300 K", "program": "The DFT code and BoltzTraP2 26.3.1"}, "notes": ["A carrier's mass is the harmonic mean over directions.", "The distance to the next band is the least at one k-point, among the states within 0.1 eV of the edge.", "A density-of-states mass is that of one band with both spins which would hold as many carriers.", "Spin–orbit coupling on its heavy atoms can change the masses markedly.", "The moments are held in their order, which a real crystal may have lost at 300 K. Another order, even of nearly the same energy, can halve or double a heavy mass.", "Coordinates of k are in the reciprocal axes of the conventional cell.", "The remaining notes are on the crystal's structure and ground state.", "r²SCAN puts Eu's filled 4f levels too high, which narrows the gap of a compound of divalent Eu or closes it, and its volume can be 5% too small. It also binds trivalent Eu too weakly, by about 0.6 eV for each Eu atom beyond its usual error, in our test against measurement.", "Beside the open 4f shell of trivalent Ce, Eu or Yb, the gap in r²SCAN usually opens at the 4f levels, and was 4 to 8 times too narrow in our tests on five oxides.", "r²SCAN can choose the wrong magnetic order, or give one to a crystal that really has none."], "caution": "Some of these results are doubtful; see the notes after them.", "structure": {"cell": {"a": 6.057, "c": 13.996}, "sites": [["Pb", "6c", 0, 0, 0.2675], ["Eu", "3a", 0, 0, 0], ["Sb", "3b", 0, 0, 0.5], ["O", "18f", 0.0417, 0.4483, 0.2527]], "relaxed_in": "r²SCAN", "starting_structure": "a calculated one, made by putting other elements into a structure from the Materials Project or the Crystallography Open Database and relaxing it with the learned potential PET-OMat"}, "values": {"electron_mass_mₑ": 6.6, "electron_masses_by_direction_mₑ": {"in the ab plane": 9.1, "along c": 4.2}, "electron_density_of_states_mass_mₑ": 7.5, "effective_density_of_conduction_states_at_300_K_per_cm3": 5.2e+20, "conduction_bottom_at": "near k = (0.2, −0.06, 1.46)", "distance_to_the_next_conduction_band_of_its_spin_eV": 2.7, "distance_to_the_conduction_bottom_of_the_other_spin_eV": 2.88, "hole_mass_mₑ": 2.4, "hole_masses_by_direction_mₑ": {"in the ab plane": 2.4, "along c": 2.5}, "hole_density_of_states_mass_mₑ": 7.9, "effective_density_of_valence_states_at_300_K_per_cm3": 5.6e+20, "valence_top_at": "near k = (0.2, −0.06, 1.46)", "distance_to_the_next_valence_band_of_its_spin_eV": 0.02, "distance_to_the_valence_top_of_the_other_spin_eV": 0.05}, "ground_state": {"method": "r²SCAN", "program": "dft", "energy_above_hull_meV_per_atom": 43, "magnetic_order": "ferromagnetic"}, "notes_on_the_results": {"notes": ["HSE06 puts the conduction bottom at zone-boundary point k = (0, 0, 1.5), so the electrons' masses may differ from these.", "HSE06 puts the valence top at zone-boundary point k = (0, 0.5, 1), so the holes' masses may differ from these.", "The gap of these bands, 0.48 eV, is well under HSE06's, 2.51, so their edges may be other states than the real ones, or have other shapes.", "The remaining notes are on the crystal's structure and ground state.", "Another structure of this formula, one built by analogy with a form of Pb₂TmSbO₆, in space group C2/c, lies 6 meV per atom below the crystal.", "Its Eu has a moment of about 6 μB, which marks it as trivalent, or nearly so. The real trivalent ion has no moment in its ground state, since its orbital moment, which is left out here, cancels its spin. r²SCAN also puts its one empty majority-spin 4f level at or just above the Fermi level, which closes any real gap or makes it far too narrow."], "on_the_method": {"known_error": "We have no test on magnets or on bands as narrow as its electrons', whose masses depend strongly on the functional, and whose real carriers often hop as small polarons."}}, "run_times": {"this_property": ["r²SCAN single point with band energies, 7 runs (10 atoms, 400 k-points, spin-polarised): from 7 s (bands at 60 k-points) to 37 s (bands at 320 k-points) on 16 vCPUs, summing to 2.7 min.", "BoltzTraP2, band interpolation and Boltzmann transport (10 atoms, 7 bands, 586 irreducible k-points): 34 s on 4 vCPUs (AMD EPYC).", "Together these used 45 vCPU-minutes."]}}